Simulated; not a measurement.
{"formula": "CoPd3", "space_group": "P4/mmm", "property": "surface energy and work function", "of": {"face": "(1 0 0)", "termination": "half a plane of Pd, with CoPd at 1.35 Å beneath it as cut"}, "method": {"name": "r²SCAN on a slab", "program": "dft", "known_error": "In our r²SCAN tests on four faces of Fe and Ni, work functions were 0.25 to 1.0 eV too low, and Fe's mean surface energy matched measurement; other magnets' are untested."}, "notes": ["The slab was started in the crystal's magnetic order, and no other was tried at the face.", "The surface stress is rough: in our test on one face of a metal, it went from 0.8 to 1.9 N/m with the mesh and the thickness.", "The moments are sizes, for each element's outermost atoms, however deep those lie. Each is within a sphere whose radius is about 0.4 of its atom's shortest bond, so a change in that bond at the face changes the value by that alone.", "The cut leaves half of one plane on each side, and a face that ends in a whole plane can have very different values.", "The cut breaks 33.7 Pd–Pd (2.71 to 2.81 Å), 19.2 Co–Pd (2.61 Å) and 4.8 Co–Co (2.71 Å) bonds per nm², for the two new faces together.", "The slab is bare and stoichiometric. A learned potential (PET-OMat) chose its cut and starting positions, from which r²SCAN relaxed it. A reconstruction may have been missed, and no other thickness was tried.", "The remaining notes are on the crystal's structure and ground state.", "r²SCAN puts the magnetic metals Cr, Fe and Co too low in energy beside many of their compounds, so one that has been made can seem unstable, most of all where that element is among its competing phases.", "r²SCAN can give a metal moments that are too large, or that the real one lacks, and can choose the wrong order."], "caution": "The crystal's structure or ground state is in some doubt; see the notes after the results.", "values": {"surface_energy_J_per_m2": 1.78, "work_function_eV": 4.61, "tensile_surface_stress_averaged_over_directions_N_per_m": 0.8, "outer_atoms_move_out_from_slab_middle_A": {"Pd": -0.14}, "moment_within_spheres_of_topmost_atoms_μB": {"Pd": 0.33, "Co": 2.27}, "their_moment_within_spheres_in_the_crystal_μB": {"Pd": 0.35, "Co": 2.28}}, "structure": {"cell": {"a": 2.708, "c": 7.674}, "sites": [["Co", "1a", 0, 0, 0], ["Pd", "1b", 0, 0, 0.5], ["Pd", "2h", 0.5, 0.5, 0.2317]], "relaxed_in": "r²SCAN", "starting_structure": "a calculated one from the Alexandria database", "slab": {"atoms": 32, "thickness_A": 10.8, "surface_cell": {"a": 2.71, "b": 15.35, "gamma": 90.0}}}, "ground_state": {"method": "r²SCAN", "program": "dft", "energy_above_hull_meV_per_atom": 4, "magnetic_order": "ferromagnetic", "kind_of_order_is_decided_in_this_method": false}, "notes_on_the_results": {"notes": ["Another cut of this face gives 1.8 J/m², as the mean of its two sides.", "Another cut of this face gives 1.81 J/m².", "The remaining notes are on the crystal's structure and ground state.", "The magnetic order is undecided, since the lowest states are too close to rank with confidence."]}, "run_times": {"this_property": ["The learned potential PET-OMat, first guess at the structure, which DFT may not use (4 atoms): 7 s on 4 vCPUs (AMD EPYC).", "The learned potential PET-OMat, screening and relaxations of candidate slabs, 3 runs (at most 96 atoms): from 28 s (1 face) to 91 s (14 faces) on 16 vCPUs, summing to 2.6 min.", "r²SCAN relaxation in a fixed cell, 5 runs (spin-polarised, cell with vacuum): from 27 s (8 atoms, 196 k-points, 4 steps) to 3.9 min (32 atoms, 42 k-points, 7 steps) on 16 vCPUs (AMD EPYC), summing to 10 min.", "r²SCAN single point, 5 runs (spin-polarised): from 36 s (8 atoms, 1,920 k-points) to 3.8 min (32 atoms, 80 k-points, cell with vacuum) on 16 vCPUs (AMD EPYC), summing to 9.8 min.", "r²SCAN single point, 4 runs (spin-polarised): from 32 s (4 atoms, 3,600 k-points) to 88 s (8 atoms, 400 k-points, cell with vacuum) on 4 vCPUs (AMD EPYC), summing to 4.3 min.", "Together these used 6.3 vCPU-hours.", "These runs were for 5 cuts of its faces together."]}}